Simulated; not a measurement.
{"formula": "CaSnB12", "space_group": "Fm-3m", "property": "relaxed structure and formation energy", "method": {"name": "r²SCAN", "program": "dft", "known_error": "On alloys and other crystals with few anions or none in our tests, it missed measured formation enthalpies by 0.05 eV per atom and volumes by 1.5% on average. Its competing phases and elements may have used any of our builds. Put on one zero, their energies agreed within 0.13 meV per atom in nine of ten, but about one magnetic run in fifty ended in another state."}, "notes": ["A learned potential took the relaxation's first steps, and DFT finished it. No distortion of lower symmetry was looked for, except any that an order of spins or orbitals brings, so the crystal may be unstable against one.", "The values with spin–orbit coupling rest on a further run, with no atom moved. All the others leave it out.", "The hull is built from a list of measured and predicted phases of these elements, in the same method. Most of those were relaxed by a learned potential and then loosely by DFT, which in a few left the potential's cell as it was.", "Our list of phases has no other structure of this formula, so none was compared."], "caution": "Some of these results are doubtful; see the notes after them.", "values": {"formation_energy_eV_per_atom": -0.134, "energy_above_hull_meV_per_atom": 104, "cohesive_energy_eV_per_atom": 5.82, "band_gap_eV": 0.49, "gap_is_direct": true, "least_direct_gap_eV": 0.49, "density_g_per_cm3": 3.31, "volume_Å3_per_atom": 10.33, "magnetic_order": "none", "formation_energy_with_spin_orbit_eV_per_atom": -0.132, "band_gap_with_spin_orbit_eV": 0.49, "least_direct_gap_with_spin_orbit_eV": 0.49, "dimensions_of_bonding": 3, "is_polar": false, "nearest_neighbours_Å": {"B–B": 1.69, "Ca–B": 3.06, "Sn–B": 3.06}, "neighbours": {"Ca": "24 B at 3.06 Å", "Sn": "24 B at 3.06 Å", "B": "5 B (1 at 1.69 and 4 at 1.75 Å), 2 Ca at 3.06 Å and 2 Sn at 3.06 Å"}, "lowest_mixture_of_other_formulas": [{"formula": "CaB6", "space_group": "Pm-3m", "share_of_atoms": 0.5, "formation_energy_eV_per_atom": -0.477, "structure_is_from": "the Materials Project"}, {"formula": "B", "share_of_atoms": 0.429}, {"formula": "Sn", "share_of_atoms": 0.071}], "energy_above_that_mixture_meV_per_atom": 104}, "structure": {"cell": {"a": 8.333}, "sites": [["Ca", "4a", 0, 0, 0], ["Sn", "4b", 0.5, 0.5, 0.5], ["B", "48g", 0.1011, 0.25, 0.25]], "relaxed_in": "r²SCAN", "before_relaxation": {"source": "a calculated one from the Alexandria database", "space_group": "Fm-3m", "cell": {"a": 8.355}, "sites": [["Ca", "4a", 0, 0, 0], ["Sn", "4b", 0.5, 0.5, 0.5], ["B", "48g", 0.1011, 0.25, 0.25]]}}, "notes_on_the_results": {"notes": ["With a gap as narrow as this crystal's, r²SCAN can put the wrong valley lowest, as it does in Ge.", "The formation energy is relative to fcc Ca, grey Sn and α-rhombohedral B.", "No moments survive from a start with parallel spins.", "The band gap is direct, at X.", "In r²SCAN, a gap as narrow as this crystal's is often half the real one, or less."]}, "run_times": {"relaxation_and_ground_state": ["The learned potential PET-MAD, first guess at the structure, which DFT may not use (14 atoms): 10 s on 4 vCPUs (AMD EPYC).", "r²SCAN single point, 2 runs (14 atoms): 4 s (5×5×5 k-mesh) and 6 s (4×4×4 k-mesh, spin-polarised) on 4 vCPUs (AMD EPYC).", "r²SCAN relaxation (14 atoms, 5×5×5 k-mesh, 7 steps): 8 s on 4 vCPUs (AMD EPYC).", "r²SCAN relaxation (14 atoms, 7×7×7 k-mesh, 2 steps): 5 s on 16 vCPUs (Intel Xeon).", "r²SCAN single point with band energies, 2 runs (14 atoms, 6×6×6 k-mesh): 6 s (bands at 11 k-points) and 7 s (bands at 48 k-points) on 4 vCPUs (AMD EPYC).", "r²SCAN+SOC single point with band energies (14 atoms, 5×5×5 k-mesh, bands at 8 k-points): 5 s on 16 vCPUs (Intel Xeon).", "Together these used 5.4 vCPU-minutes."]}}